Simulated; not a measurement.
{"formula": "WRh4Ir2", "space_group": "C2/m", "property": "plasma frequency and Fermi velocity", "method": {"name": "r²SCAN", "program": "The DFT code and BoltzTraP2 26.3.1", "known_error": "In our tests on 28 metals, its plasma frequencies missed the measured ones by 13% in the median and were mostly too high, most of all in the magnets Fe and FeSn, at 1.7 and 2.6 times the measured."}, "notes": ["BoltzTraP2 interpolated the bands from 12110 irreducible k-points. The sums over the Fermi surface are at 300 K, without spin–orbit coupling. The plasma frequency is Drude's, unscreened. All electrons are taken to have one mean free path λ, which isn't calculated. Correlations that make electrons heavier are left out."], "values": {"plasma_frequency_eV": 4.97, "rms_fermi_velocity_1e5_m_per_s": 3.88, "resistivity_times_mean_free_path_1e-16_ohm_m2": 8.61, "lowest_plasma_frequency_eV": 4.58, "highest_plasma_frequency_eV": 5.66, "resistivity_times_mean_free_path_along_best_axis_1e-16_ohm_m2": 6.7, "resistivity_times_mean_free_path_along_worst_axis_1e-16_ohm_m2": 10.3}, "structure": {"cell": {"a": 8.557, "b": 3.844, "c": 6.076, "beta": 98.35}, "sites": [["W", "2a", 0, 0, 0], ["Rh", "4i", 0.1441, 0, 0.4217], ["Rh", "4i", 0.4326, 0, 0.283], ["Ir", "4i", 0.2875, 0, 0.8589]], "relaxed_in": "r²SCAN", "starting_structure": "a calculated one from the Alexandria database"}, "ground_state": {"method": "r²SCAN", "program": "dft", "energy_above_hull_meV_per_atom": 36, "magnetic_order": "none"}, "notes_on_the_results": {"notes": ["The plasma frequency is 5.66 eV at 6° from the normal to the bc plane, 4.59 at 6° from c and 4.58 along b, with a root mean square of 4.97. On their own k-mesh, these sums have 0.89 states per eV and atom at the Fermi level.", "The resistivity times λ is 6.70 × 10⁻¹⁶ Ω m² at 3° from the normal to the bc plane, 9.77 along b and 10.3 at 3° from c, with a harmonic mean of 8.61."]}, "run_times": {"this_property": ["r²SCAN single point with band energies, 21 runs (7 atoms, 480 k-points): from 7 s (bands at 320 k-points) to 17 s (bands at 1,345 k-points) on 16 vCPUs, summing to 4.6 min.", "BoltzTraP2, band interpolation and Boltzmann transport, 3 runs (7 atoms, 8 bands): from 5 s (216 irreducible k-points) to 15 s (1,614 irreducible k-points) on 4 vCPUs (AMD EPYC), summing to 27 s.", "BoltzTraP2, band interpolation and Boltzmann transport, 2 runs (7 atoms, 8 bands): 96 s (4,193 irreducible k-points) and 7.0 min (12,110 irreducible k-points) on 32 vCPUs.", "Together these used 5.9 vCPU-hours."]}}